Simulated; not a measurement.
{"formula": "MnRh5Zn6", "space_group": "Immm", "property": "electric field gradients and quadrupole couplings", "method": {"name": "r²SCAN", "program": "dft", "known_error": "In our tests on 74 crystals, none a known magnet or with a U, 83 quadrupole couplings lay typically 10% from the measured ones, but small ones can be far off, and in four salts with nearly degenerate d orbitals Fe's Mössbauer splittings were mostly 1.6 to 3 times too large."}, "notes": ["The gradients are for atoms at rest. Vzz is the tensor's principal value of largest size. A coupling is the size of eQVzz/h, for the isotope's tabulated quadrupole moment Q (Stone, IAEA, INDC(NDS)-0833, 2021). A site's number counts its element's sites in the structure's order.", "The gradients are those of the magnetic state, whose order, uneven filling of the orbitals or slight distortion can give a site a gradient or an asymmetry that the structure's symmetry forbids. Where it makes a site's atoms differ, the largest is given. An NQR line leaves out the hyperfine field of that order, which would split it.", "The remaining notes are on the crystal's structure and ground state.", "r²SCAN can give a metal moments that are too large, or that the real one lacks, and can choose the wrong order."], "caution": "Some of these results are doubtful; see the notes after them.", "values": {"sites": {"Mn": {"Vzz_1e21_V_per_m2": 2.02, "asymmetry": 0.86, "Vzz_axis": "along b", "isotope": "55Mn", "quadrupole_coupling_size_MHz": 16.1, "highest_NQR_line_MHz": 4.35}, "Rh1": {"Vzz_1e21_V_per_m2": 4.0, "asymmetry": 0.19}, "Rh2": {"Vzz_1e21_V_per_m2": 0.75, "asymmetry": 0.05}, "Rh3": {"Vzz_1e21_V_per_m2": -1.58, "asymmetry": 0.23}, "Zn1": {"Vzz_1e21_V_per_m2": 2.55, "asymmetry": 0.41, "isotope": "67Zn", "quadrupole_coupling_size_MHz": 7.53, "highest_NQR_line_MHz": 2.19}, "Zn2": {"Vzz_1e21_V_per_m2": 1.97, "asymmetry": 0.22, "isotope": "67Zn", "quadrupole_coupling_size_MHz": 5.8, "highest_NQR_line_MHz": 1.72}}}, "structure": {"cell": {"a": 4.217, "b": 6.047, "c": 12.669}, "sites": [["Mn", "2a", 0, 0, 0], ["Rh", "2d", 0.5, 0, 0.5], ["Rh", "4i", 0, 0, 0.3323], ["Rh", "4j", 0.5, 0, 0.1542], ["Zn", "4h", 0, 0.2327, 0.5], ["Zn", "8l", 0, 0.2583, 0.1724]], "relaxed_in": "r²SCAN", "starting_structure": "a calculated one from the Alexandria database"}, "ground_state": {"method": "r²SCAN", "program": "dft", "energy_above_hull_meV_per_atom": 0, "magnetic_order": "antiferromagnetic"}, "notes_on_the_results": {"notes": ["By Löwdin's projections, Mn's d orbitals hold 5.54 electrons, and dxy + dx²−y² − (dxz + dyz)/2 − dz² is 0.00, with z along the axis of Vzz. These counts move charge from anions to cations, so they compare only between sites with like neighbours, and to about 0.03 electron. A positive imbalance makes Vzz more positive, but uneven p orbitals, which aren't counted, often outweigh it.", "At Rh1, Rh2, Rh3, Zn1 and Zn2, a coarser mesh of k-points may change the gradient by up to a quarter, or by 0.04 × 10²¹ V/m² where it is small.", "Where the asymmetry is near 1, Vzz's sign and axis say little."]}, "run_times": {"this_property": ["r²SCAN single point with electric field gradients, 2 runs (24 atoms, spin-polarised): 81 s (256 k-points) and 2.1 min (576 k-points) on 16 vCPUs (AMD EPYC).", "r²SCAN single point (24 atoms, 256 k-points, spin-polarised): 89 s on 16 vCPUs (AMD EPYC).", "Together these used 79 vCPU-minutes."]}}